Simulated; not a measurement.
{"property": "migration barrier of a dopant or an impurity", "host": "In2O3", "host_structure": "bixbyite", "guest": "W", "defect": "interstitial W", "charge": 4, "unpaired_electrons": 0, "choice_of_charge": "A rough first look in r²SCAN tried the charges +6, +5, +4, +3 and +2, and set aside +3 and +2, for which it had no lowest form that held its carriers. This one was taken as the lowest of the rest over part of the gap. It needn't be the stable one at a given Fermi level.", "definition": "The highest point of the lowest path that was found on which the guest can travel without end in at least one direction, counted from the defect's lowest form (a form is a relaxed local minimum), at a fixed charge and spin. As for diffusion in equilibrium, the path needn't pass through that form, though a guest that starts there has to get out of it first. The guest may take a host atom's site while that atom stays beside it (within 3.3 Å for the lowest form, unless the path has a lower one, and about 4.7 Å on the way, or 0.3 Å more in the larger cell). It leaves out the energy to form the defect, and any trapping at others.", "method": "Plane-wave PAW DFT in our DFT code, on the host's r²SCAN lattice, with the supercell fixed and all atoms free. Forms were relaxed from many starts and joined by climbing-image elastic bands, in r²SCAN at 420 eV, in 80 sites with one mean-value k-point. The search then went on from its low forms and hops in 320 sites with one mean-value k-point. In all it took 462 relaxations and 285 bands in r²SCAN. r²SCAN's barrier is from single points on the deciding structures, at 520 eV with 2×2×2 k-points. HSE06's adds to each of those the change from r²SCAN to HSE06 in the 80-site cell, where both relaxed the forms and the bands. HSE06 had no search of its own. The barrier has no spin polarisation. Single points at 420 eV, with the searches' k-points, then tested the lowest form and the highest saddle against r²SCAN's triplet and, if that lay under 2.5 eV above, against a start with opposite spins. Warnings about magnetism can come from those. A charged cell has a uniform background, and no correction, which would nearly cancel in a barrier. There is no zero-point, thermal, spin–orbit or added dispersion term.", "known_errors": "Against measured barriers of interstitials, r²SCAN missed 13 in covalent semiconductors, mostly silicon, by 0.11 eV on average (at worst 0.75 too low); 5 of H, Li and He in TiO₂, SnO₂ and In₂O₃ by 0.42 eV on average (at worst 1.15 too low); and 10 loosely measured ones, most in nitrides, by 0.43 eV on average (at worst 1.15 too low). HSE06 did about as well. None was of a halogen or in HfO₂, ZrO₂ or Al₂O₃, and a measured barrier can include trapping or be along a harder direction. The search can miss a lower form or path. A second one, with other random starts and twice the effort, moved 3 of 97 barriers by over 0.1 eV. VASP, on the same structures, came within 0.02 eV of 18 r²SCAN barriers of closed-shell defects in hosts with a gap, on average, and 0.11 at worst.", "doubts": ["Some of these results are doubtful; see the notes after them."], "migration_barrier_eV": {"r2SCAN": 1.94, "HSE06": 1.91}, "r2SCAN_barrier_is_for_travel": "in all three dimensions", "directions": {"about": "These are r²SCAN's as relaxed, and those by extent count from form A. Directions and planes are in the conventional cell, and stand for their equivalents, which together may span more dimensions than one path does. All but the lowest had a lighter search, and so are upper bounds.", "r2SCAN_barriers_by_extent_of_travel_eV": {"in all three dimensions": 1.94}}, "path": {"about": "Structures and energies here are r²SCAN's as relaxed, before the final single points, and energies count from form A. A letter stands for all of a form's copies by symmetry, and a hop may be taken either way. Up to five of the lowest forms are listed, with those on the path. Other atoms than those named may lie well off their sites.", "forms": {"A": {"r2SCAN_energy_eV": 0.0, "is": "W between the sites. Nearest to the guest are 3 O at 1.87 Å and 3 O at 2.26 to 2.28 Å."}, "B": {"r2SCAN_energy_eV": 0.06, "is": "W between the sites, with a displaced In atom 3.1 Å from it. Nearest to the guest are 5 O at 1.77 to 1.91 Å."}, "C": {"r2SCAN_energy_eV": 0.12, "is": "W 0.5 Å from a site of In, with a displaced In atom 2.8 Å from it. Nearest to the guest are 3 O at 1.82 Å and 3 O at 2.12 Å."}, "D": {"r2SCAN_energy_eV": 0.17, "is": "W 0.7 Å from a site of In, with a displaced In atom 2.7 Å from it. Nearest to the guest are 3 O at 1.82 to 1.84 Å and 1 O at 2.06 Å."}, "E": {"r2SCAN_energy_eV": 0.49, "is": "W between the sites, with a displaced In atom 3.2 Å from it. Nearest to the guest are 6 O at 1.80 to 2.04 Å."}, "F": {"r2SCAN_energy_eV": 0.89, "is": "W between the sites. Nearest to the guest are 4 O at 1.87 to 1.94 Å and 2 O at 2.26 to 2.27 Å."}, "G": {"r2SCAN_energy_eV": 1.43, "is": "W between the sites. Nearest to the guest are 5 O at 1.83 to 2.05 Å."}}, "hops": [{"hop": 1, "between": ["A", "D"], "largest_moves": "W by 1.1 Å and In by 1.0 Å", "r2SCAN_energies_along_it_eV": [0.0, 0.23, 0.43, 0.3, 0.17]}, {"hop": 2, "between": ["D", "B"], "largest_moves": "O by 1.0 Å and W by 0.6 Å", "r2SCAN_energies_along_it_eV": [0.17, 0.52, 0.81, 0.27, 0.07]}, {"hop": 3, "between": ["G", "B"], "largest_moves": "In by 1.5 Å, W by 1.2 Å and O by 1.0 Å", "r2SCAN_energies_along_it_eV": [1.42, 1.53, 1.68, 1.65, 1.69, 1.94, 0.9, 0.28, 0.06], "is_the_highest": true, "its_moments_or_occupations_change_on_the_way": true}, {"hop": 4, "between": ["F", "G"], "largest_moves": "O by 0.8 Å and W by 0.7 Å", "r2SCAN_energies_along_it_eV": [0.9, 1.02, 1.35, 1.61, 1.5, 1.43]}], "a_sequence_of_hops_that_repeats": [1, 2, 3, 4, 4, 3, 2, 1], "at_the_highest_saddle": "Nearest to the guest are 4 O at 1.83 to 1.94 Å."}, "other_spins_with_energies_over_this_lowest_form": [{"unpaired_electrons": 2, "lowest_form_eV": {"r2SCAN": 0.07, "HSE06": 0.05}, "top_of_its_path_eV": {"r2SCAN": 1.58, "HSE06": 1.5}}], "r2SCAN_as_relaxed_by_sites_in_the_supercell_eV": {"80": 1.8, "320": 1.94, "80, for the larger cell's form and saddle": 1.81}, "structures": {"about": "The cells are the host's r²SCAN ones. The atoms are those within 4.5 Å of the guest, in Å from it, as r²SCAN relaxed them. The saddle needn't lie beside the lowest form.", "space_group": "Ia-3 (206)", "conventional_cell_ang": [[10.157, 0.0, 0.0], [0.0, 10.157, 0.0], [0.0, 0.0, 10.157]], "supercell_ang": [[-10.157, 10.157, 10.157], [10.157, -10.157, 10.157], [10.157, 10.157, -10.157]], "lowest_form": ["W 0.00 0.00 0.00", "O 0.39 0.37 1.79", "O 0.37 -1.79 -0.40", "O -1.79 0.40 -0.37", "O 2.24 -0.05 -0.24", "O -0.05 0.25 -2.25", "O 0.24 2.27 0.05", "In -1.58 -1.57 1.57", "In 1.72 -1.11 -2.09", "In 2.09 1.73 1.11", "In -1.11 2.09 -1.72", "O 0.02 -2.46 2.54", "O -2.47 -2.53 -0.03", "O -2.54 0.03 2.47", "In 1.57 -1.03 3.25", "In -1.04 -3.25 -1.58", "In -3.25 1.58 1.03", "O 3.08 0.37 2.46", "O 0.37 -2.45 -3.08", "O -2.46 3.09 -0.37", "In 1.24 -3.67 1.12", "In -1.12 1.24 3.67", "In -3.67 -1.12 -1.24", "O 2.70 -2.41 1.98", "O -2.41 -1.97 -2.70", "O -1.98 2.70 2.41", "O 2.76 0.45 -3.11", "O 3.11 2.76 -0.44", "O 0.44 3.11 -2.76", "In 4.03 -1.01 1.02", "In -1.01 -1.01 -4.04", "In -1.02 4.04 1.01"], "highest_saddle": ["W 0.00 0.00 0.00", "O 1.52 -0.99 0.24", "O 0.56 0.84 -1.60", "O -1.31 -1.05 0.87", "O -1.42 1.32 -0.15", "O 0.78 0.96 2.15", "In -0.25 -2.44 -1.36", "In -0.71 -0.51 2.83", "In 2.55 -0.23 -1.61", "In -3.03 -0.08 -0.93", "O -1.82 -1.13 -2.34", "In -0.38 2.96 -1.14", "O 1.14 -1.52 -2.76", "O 3.41 0.85 -0.02", "O 0.89 -1.74 3.06", "O 0.98 3.51 0.46", "In 2.52 2.37 1.35", "O -2.04 1.07 2.92", "In -0.35 -0.22 -3.73", "In 1.99 -2.82 1.51", "O 0.69 -3.77 -0.01", "In -2.61 2.50 1.40", "In 2.30 -0.14 3.59", "O -4.07 1.31 0.38", "O -1.79 4.04 0.06", "In -3.27 -2.70 1.46", "O 3.49 -1.57 2.36"]}, "notes_on_the_results": {"doubts": ["In r²SCAN a form with the displaced host atom further from the guest, or the host further rearranged, lies up to 1.2 eV below the lowest compact form. It isn't the zero here, so the barrier may be too low by that much, or the defect may break up before it travels.", "If the spin changes on the way, to 2 unpaired electrons, the barrier in r²SCAN could be as low as 1.58 eV. The crossing between the spins wasn't calculated.", "If the spin changes on the way, to 2 unpaired electrons, the barrier in HSE06 could be as low as 1.50 eV. The crossing between the spins wasn't calculated."]}, "warnings_in_any_run_including_those_set_aside": {"cutoff_below_recommended": "The cutoff of 420 eV is below the recommended 500 eV.", "changed_orbitals": "An atom's p, d or f electrons moved to other orbitals or atoms between two SCF runs.", "neb_electronic_states": "The barrier may be based on energies from two different electronic states.", "neb_end_point": "The first end point is at least 0.076 eV higher than another geometry on the same side of the energy maximum, so the barrier from this end point is underestimated.", "barrier_in_doubt": "The path is highest at an end point, so it has no barrier, to the accuracy of force_tolerance.", "changed_spin": "The magnetic moment of an atom or the cell changed by 0.2 Bohr magnetons between two SCF runs.", "lost_moment": "An atom or the cell lost its initial magnetic moment.", "gap_may_close": "The band gap may be spurious or overestimated because this calculation uses exact exchange with too few k-points."}, "run_times": ["a first look at one charge, with several r²SCAN relaxations side by side, in our DFT code (81 atoms): 347 s on 16 vCPUs (AMD EPYC).", "a stretch of the search, which is many r²SCAN relaxations and elastic bands, in our DFT code, 10 runs (81 atoms): 998 to 6,972 s each on 16 vCPUs (AMD EPYC).", "r²SCAN single point, in our DFT code, 6 runs (81 atoms): 11 to 25 s each on 16 vCPUs (AMD EPYC).", "a stretch of the search, which is many r²SCAN relaxations and elastic bands, in our DFT code, 12 runs (321 atoms): 593 to 10,455 s each on 32 vCPUs (AMD EPYC, Intel Xeon).", "r²SCAN single point, at the higher cutoff and on the finer mesh, in our DFT code, 4 runs (321 atoms): 531 to 606 s each on 16 vCPUs (AMD EPYC).", "relaxations in r²SCAN and then in HSE06, in our DFT code, 6 runs (81 atoms): 76 to 267 s each on 16 vCPUs (AMD EPYC).", "elastic bands in r²SCAN and then in HSE06, with their ends' relaxations, in our DFT code, 2 runs (81 atoms): 758 to 1,980 s each on 16 vCPUs (AMD EPYC).", "HSE06 single point, in our DFT code, 2 runs (81 atoms): 71 to 128 s each on 16 vCPUs (AMD EPYC).", "r²SCAN single points that test a closed shell against spin-polarised states, in our DFT code (321 atoms): 793 s on 32 vCPUs (AMD EPYC).", "r²SCAN and HSE06 single points that test a closed shell against spin-polarised states, in our DFT code, 2 runs (81 atoms): 353 to 499 s each on 16 vCPUs (AMD EPYC).", "r²SCAN single point, at the higher cutoff and on the finer mesh, in our DFT code, 4 runs (321 atoms): 655 to 794 s each on 32 vCPUs (AMD EPYC)."]}